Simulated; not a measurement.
{"property": "adsorption energy", "adsorbate": "pyrrole", "adsorbate_name": "pyrrole", "adsorbate_formula": "C4H5N", "surface": "bare monoclinic ZrO₂(-111)", "series": ["Adsorption of aromatic rings on bare monoclinic ZrO₂(-111), changing the ring", "Adsorption of pyrrole on bare oxides, changing the oxide"], "definition": "The energy of the slab with one adsorbate, less those of the relaxed clean slab and the free adsorbate, so that a negative one means binding. It has no zero-point, thermal or spin–orbit term.", "method": "Plane-wave PAW DFT, with a dipole correction and Gaussian smearing of 0.01 eV, extrapolated to none. r²SCAN+rVV10 relaxed the slabs at a cutoff of 570 eV with the Γ point. rev-vdW-DF2, RPBE-D3, HSE06-D3 and ωB97M-V are self-consistent single points on those structures, at 510 eV (570 for ωB97M-V). D3 is the dftd3 library's, with zero damping for RPBE and Becke–Johnson damping for HSE06. The free adsorbate is in a box, at Γ, relaxed from a conformer that the learned potential OrbMol chose. The DFT code's cutoffs are the middle of a smooth edge, and its single points have its search for lower electronic states. The slab's runs have no spin, and that with the adsorbate was tested for a magnetic state.", "slab": "The slab was cut from the bulk crystal, with 3 trilayers, of which the lowest is held. Its back is bare and relaxed. Its cell has 72 O and 36 Zr, and one adsorbate on one side, which is 0.75 per nm².", "search": "The learned potential PET-MAD with D3 and another learned potential proposed poses from 240 starts and 64 further moves. DFT took a few steps in 10 trials, and went on to relax 4. The search was for the whole molecule, and didn't look for its reactions, whose products may lie much lower. Starts were put in contact, so a barrier may lie between the gas and a structure here.", "known_errors": "Against 25 measured energies of small molecules on bare MgO, TiO₂ and ZnO, r²SCAN+rVV10 passed our check. It missed them by 0.12 eV on average (20% of their mean), always binding too strongly, and changes between like cases by 0.08 eV (23%). The other methods' errors in the energies were 9% in rev-vdW-DF2, 17% in RPBE-D3, 24% in HSE06-D3 and 19% in ωB97M-V. In 76 adsorptions of molecules on silicon and, less often, its oxide and nitride, mostly weak ones, the mean differences from our values corrected to CCSD(T) were 8% (0.05 eV) for r²SCAN+rVV10, 10% for rev-vdW-DF2, 12% for ωB97M-V, 15% for RPBE-D3 and 17% for HSE06-D3. In 70 random cases, two searches that were at least as thorough as this one differed by over 0.05 eV in five (by up to 1.2 eV, or about 50%), and in a sixth only one of them found a minimum with the molecule whole. So a lower structure is missed in a few per cent or more. In 25 cases, 1.3 to 2 times the area moved the energy by 0.02 eV on average (1%), and 0.19 at most. In 27 cases on nine crystalline faces, a slab half as thick again moved it by 0.01 eV on average (1%) and 0.08 at most, but on rutile TiO₂(110) the thickness moved it by up to 0.3 eV (12%).", "adsorption_energy_eV": {"r²SCAN+rVV10": -1.28, "rev-vdW-DF2": -1.09, "RPBE-D3": -1.04, "HSE06-D3": -1.32, "ωB97M-V": -1.34}, "agreement": "The 5 functionals agree on the sign. They span 0.30 eV, or 23% of r²SCAN+rVV10's value.", "log10_of_the_desorption_rate_per_s": {"about": "Only an estimate, which takes the binding energy for the barrier. Its prefactor of 1e16 per second is assumed, and could be off by two or three powers of ten. Each 0.1 eV of error in the energy is about another, and r²SCAN+rVV10 mostly binds too strongly, so the true rate is probably higher, and may lie outside the range. A reaction may come first.", "150 °C": {"r²SCAN+rVV10": 1, "range_over_the_functionals": [0, 4]}, "300 °C": {"r²SCAN+rVV10": 5, "range_over_the_functionals": [4, 7]}}, "in_r²SCAN+rVV10": {"geometry": {"about": "A bond here is a distance within 0.4 Å of the sum of two covalent radii, or 0.3 Å with H, and a partial one within about 0.7 Å.", "binding": "Its C is near enough to the surface's Zr for a long or partial bond. It donates 1 hydrogen bond.", "bonds_to_the_surface": {"adsorbate C (which had bonds to 2 C and 1 H) to surface Zr (which had bonds to 6 O)": {"ang": [2.98], "bond_index_ICOBI": [0.1]}}, "hydrogen_bonds_ang": [{"adsorbate N–H···O": 1.76}], "height_of_its_lowest_C_over_the_outermost_O_ang": 1.52, "its_most_changed_bonds_free_and_adsorbed_ang": {"N–H": [[1.003, 1.033]], "C–C": [[1.375, 1.39], [1.374, 1.38], [1.418, 1.418]], "C–N": [[1.369, 1.357], [1.369, 1.371]]}, "angles_free_and_adsorbed_deg": {"at its bonded C": [[107.4, 125.6, 126.9], [106.4, 126.6, 126.7]]}, "largest_move_in_the_slab_but_for_H_ang": {"O": 0.28}, "shortest_distance_to_its_periodic_images_ang": 7.81}, "parts_of_the_energy_eV": {"straining_the_slab": 0.27, "straining_the_adsorbate": 0.09, "joining_the_two_in_those_shapes": -1.64}, "rVV10's_term_within_the_whole_eV": -0.43, "bader_charges_e": {"net_on_the_adsorbate's_atoms": 0.06, "at_its_closest_bonds_before_and_after": {"adsorbate C (which had bonds to 2 C and 1 H)": [-0.02, -0.1], "surface Zr (which had bonds to 6 O)": [2.65, 2.64]}}, "dipole_of_the_free_adsorbate_debye": 1.89, "shift_of_the_vacuum_level_on_adsorption_eV": -0.29, "other_relaxed_structures": [{"binding": "Its C is near enough to the surface's Zr for a long or partial bond. It donates 1 hydrogen bond.", "closest_bonds": ["adsorbate C (which had bonds to 1 C, 1 H and 1 N) to surface Zr (which had bonds to 6 O), 2.94 Å"], "energy_from_the_same_zero_eV": -1.2}, {"binding": "1 of its C is bonded to 1 Zr of the surface. It donates 1 hydrogen bond.", "closest_bonds": ["adsorbate C (which had bonds to 1 C, 1 H and 1 N) to surface Zr (which had bonds to 6 O), 2.78 Å"], "energy_from_the_same_zero_eV": -1.16}], "structure": {"about": "In Å, from the slab's nearest atom, with z along the outward normal.", "cell_ang": [[11.97, 0.0, 0.0], [-4.981, 11.115, 0.0], [0.0, 0.0, 30.0]], "adsorbate": ["C -0.91 -4.22 1.70", "C 0.50 -4.32 1.56", "C 0.98 -3.01 1.52", "N -0.06 -2.16 1.64", "C -1.23 -2.87 1.71", "H -1.60 -5.03 1.81", "H 1.08 -5.22 1.58", "H 1.99 -2.64 1.47", "H -0.03 -1.18 1.31", "H -2.18 -2.37 1.84"], "nearest_atoms_of_the_slab": ["O 0.00 0.00 0.00", "O 2.96 -0.90 -0.45", "O -2.77 -0.95 -0.52", "O -0.15 -2.48 -1.23", "O -3.36 -4.64 -0.43", "O 2.95 -4.72 -0.56", "Zr 1.01 -4.29 -1.38", "O -0.96 -4.87 -1.21", "Zr -2.16 -3.09 -1.15", "Zr 1.10 -0.83 -1.48", "O -0.66 -7.34 -0.01", "Zr -2.21 -6.52 -0.94", "Zr 4.13 -2.82 -0.92", "Zr -1.54 0.91 -0.92", "O 2.23 -2.73 -2.13", "O 1.44 -6.30 -1.94", "O 2.30 -8.31 -0.45"]}}, "orbital_levels_from_the_vacuum_eV": {"about": "A thin slab's edges differ from a thick crystal's, and may be those of either face. An empty level within 1.2 eV of the vacuum is left out.", "r²SCAN+rVV10": {"clean_slab_over_the_whole_zone": {"highest_filled": -6.85, "lowest_empty": -2.74}, "free_adsorbate": {"highest_filled": -5.29}, "with_the_adsorbate_on_the_mesh": {"highest_filled": -6.38, "lowest_empty": -2.44, "shares_of_those_on_the_adsorbate": [0.77, 0.02]}}, "HSE06": {"clean_slab_over_the_whole_zone": {"highest_filled": -7.54, "lowest_empty": -2.34}, "free_adsorbate": {"highest_filled": -5.79}, "with_the_adsorbate_on_the_mesh": {"highest_filled": -6.84, "lowest_empty": -2.05, "shares_of_those_on_the_adsorbate": [0.85, 0.02]}}}, "runs_below": "They are those on the slab with its adsorbate, and any that ran out of memory. The references' had like inputs, and are left out with their warnings. The first steps were stopped after six on purpose, which the DFT code can call a failure.", "run_times": ["relaxations with a learned potential, and not DFT (118 atoms): 25 s on one shared H100.", "search for poses with the learned potential PET-MAD-S 1.6.0 and D3 (118 atoms): 1,766 s on 16 vCPUs (AMD EPYC).", "r²SCAN+rVV10 first steps from several poses in the DFT code, 3 runs (118 atoms): 189 to 851 s each on 8 vCPUs (AMD EPYC, Intel Xeon).", "r²SCAN+rVV10 relaxation, 4 runs (118 atoms): 191 to 286 s each on 8 vCPUs (AMD EPYC, Intel Xeon).", "r²SCAN+rVV10 single point, 3 runs (118 atoms): 498 to 858 s each on 8 vCPUs (AMD EPYC, Intel Xeon).", "rev-vdW-DF2 and RPBE single points (118 atoms): 137 s on 8 vCPUs (Intel Xeon).", "HSE06 single point (118 atoms): 454 s on 8 vCPUs (AMD EPYC).", "run in the DFT code that needed more memory: 2,101 s on 8 vCPUs (Intel Xeon).", "ωB97M-V single point (118 atoms): 993 s on 16 vCPUs (AMD EPYC)."]}